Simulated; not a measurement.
{"formula": "Cs2KAu3Bi2", "space_group": "R-3m", "property": "refractive index and optical absorption", "method": {"name": "r²SCAN+rVV10 by independent particles, moved to HSE06's gap, without excitons, local fields, phonons or spin–orbit coupling", "program": "dft", "known_error": "In our tests on 54 crystals with direct gaps over 1.2 eV, it missed the refractive index measured below the gap by 3% on average, while Abbe numbers were about a quarter too high, and absorption near the edge was often only half the measured."}, "notes": ["If p, d or f levels of Au and Bi form a band edge, spin–orbit coupling mixes them, which can brighten a weak or forbidden transition, though not one that parity forbids.", "The onsets share the error of HSE06's gap. In our tests on 56 compounds of Tl, Pb or Bi, HSE06 without spin–orbit coupling missed the measured gap by 0.5 eV on average, and was usually too wide.", "Coordinates of k are in the reciprocal axes of the conventional cell.", "The remaining notes are on the crystal's structure and ground state.", "Without spin–orbit coupling, the gap in r²SCAN+rVV10 of a compound of Pb, Bi or Po can be far wider than the real one, as it is in PbTe and Bi₂Te₃.", "With spin–orbit coupling a gap in r²SCAN+rVV10 is usually too narrow, so it needn't be nearer the real one than the gap without."], "caution": "Some of these results are doubtful; see the notes after them.", "structure": {"cell": {"a": 6.628, "c": 22.49}, "sites": [["Cs", "6c", 0, 0, 0.4196], ["K", "3a", 0, 0, 0], ["Au", "9d", 0.5, 0, 0.5], ["Bi", "6c", 0, 0, 0.2545]], "relaxed_in": "r²SCAN+rVV10", "starting_structure": "a calculated one from the Open Quantum Materials Database"}, "values": {"refractive_index_at_long_wavelengths": 3.08, "electronic_permittivity": 9.46, "refractive_index_at_589_nm": 4.55, "refractive_index_at_589_nm_by_polarisation": {"across c": 4.54, "along c": 4.57}, "birefringence_at_long_wavelengths": 0.185, "birefringence_at_589_nm": 0.029, "abbe_number": null, "onset_of_direct_absorption_at_1_per_μm_eV": 1.86, "onset_above_band_gap_eV": 0.36, "onset_of_direct_absorption_at_10_per_μm_eV": 1.91, "direct_absorption_at_589_nm_per_μm": 21, "efficiency_of_an_ideal_solar_cell_0.5_μm_thick_by_direct_absorption_percent": 19.7}, "ground_state": {"method": "r²SCAN+rVV10", "program": "dft", "energy_above_hull_meV_per_atom": 58, "magnetic_order": "none"}, "notes_on_the_results": {"notes": ["Every transition is moved up by 0.24 eV, which makes the least direct gap 1.86 eV, as in HSE06. The band gap in HSE06 is 1.50 eV, and without phonons nothing is absorbed between the two.", "The transition across r²SCAN+rVV10's least direct gap, at a point near k = (0.07, 0.46, 1), is weak: its Kane energy 2|p|²/m is 0.46 eV, as a mean over polarisations (0.03 across c and 1.3 along c). The first transition at that point whose mean Kane energy is 1 eV or more lies 0.34 eV higher. But absorption is strong just above that gap, so the transition across the least direct gap doesn't describe the edge.", "The polarisations' onsets lie close together: their spread, from where one reaches 1 per μm to where all do, is 0.01 eV.", "Up to 9 eV, the mean ε₂, smoothed by 0.1 eV, has peaks of 14 at 2.3 eV and 16 at 3.2 eV.", "Light of 589 nm lies above the direct gap, so the index there is the real part of a complex one, which we haven't tested and which can change fast with the wavelength. The mean index doesn't rise from 656 nm to 486, where it is 4.58 and 3.50, so it has no Abbe number.", "Sunlight (AM1.5G) offers 29.0 mA/cm² above the band gap of 1.50 eV, of which a film 500 nm thick on a mirror, with no reflection at its front, absorbs 18.0 by direct transitions. With only the radiative loss of a perfect absorber with that gap, a film's efficiency would be 19.7%. With so indirect a gap a real film also absorbs with a phonon's help, as silicon does, and could be far more efficient.", "Spin–orbit coupling, which is left out, narrows the least direct gap by 0.11 eV, and may move the onsets by as much."]}, "run_times": {"this_property": ["HSE06 single point with band energies (8 atoms, 4×4×4 k-mesh, bands at 2 k-points): 34 s on 16 vCPUs (Intel Xeon).", "r²SCAN+rVV10 single point with independent-particle optics (8 atoms, 108 k-points, 106 bands, k·p interpolation between the k-points): 82 s on 4 vCPUs (Intel Xeon).", "r²SCAN+rVV10 single point with independent-particle optics (8 atoms, 108 k-points, 1 k-point for the optics, 17 empty bands): 24 s on 4 vCPUs (Intel Xeon).", "Together these used 16 vCPU-minutes."]}}